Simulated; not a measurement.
{"formula": "NiTa2O6", "space_group": "Pbcn", "property": "band gap", "method": {"name": "HSE06, without phonons or spin–orbit coupling, but for the values that name the coupling", "program": "dft", "known_error": "In our tests on 44 magnetic insulators of 3d metals, HSE06 missed the measured gap, mostly an edge of absorption, by 0.7 eV on average, and was usually too wide."}, "notes": ["The least direct gap is taken within one spin.", "HSE06's band edges were sought on its k-mesh, at points where the ground state's bands lie at or near their edges, and where its own levels pointed to a narrower gap. So a place that symmetry doesn't fix is usually taken from those bands, and is only rough.", "Excitations within a partly filled d shell can absorb light far below this gap.", "That is with the moments along c, and is only an estimate, since a magnet's band edges may be other states in the two methods.", "Coordinates of k are in the reciprocal axes of the conventional cell.", "The remaining notes are on the crystal's structure and ground state.", "r²SCAN+U can choose the wrong magnetic order, or give one to a crystal that really has none."], "caution": "The crystal's structure or ground state is in some doubt; see the notes after the results.", "structure": {"cell": {"a": 14.073, "b": 5.7, "c": 5.033}, "sites": [["Ni", "4c", 0, 0.1522, 0.25], ["Ta", "8d", 0.1591, 0.3227, 0.7529], ["O", "8d", 0.0788, 0.1151, 0.9106], ["O", "8d", 0.0951, 0.394, 0.4236], ["O", "8d", 0.2441, 0.3755, 0.0789]], "relaxed_in": "r²SCAN+U (U = 2.4 eV on Ni)", "starting_structure": "a guess, made by putting other elements into a known structure and scaling its cell"}, "values": {"band_gap_eV": 4.67, "gap_type": "between opposite spins", "valence_top_at": "near k = (0, 0.27, 0.29)", "conduction_bottom_at": "near k = (0, 0, 0.17)", "least_direct_gap_eV": 4.96, "least_direct_gap_at": "near k = (0, 0, 0.17)", "band_gap_with_spin_orbit_eV": 4.65, "sizes_of_the_largest_moments_within_atomic_spheres_μB": {"Ni": 1.73}}, "measured": ["Measured on Ta2NiO6 (P42/mnm): ordered moment 1.93 μB (for Ni, at 2 K, by neutron diffraction, on a powder).", "Measured on NiTa2O6 (P42/mnm): ordered moment 1.6 μB (for Ni, 1.5 K, neutron powder diffraction)."], "ground_state": {"method": "r²SCAN+U", "program": "dft", "energy_above_hull_meV_per_atom": 0, "band_gap_eV": 3.63, "band_gap_with_spin_orbit_eV": 3.61, "magnetic_order": "ferromagnetic", "kind_of_order_is_decided_in_this_method": false}, "notes_on_the_results": {"notes": ["The valence top is in the majority spin, and the conduction bottom in the other.", "The gap with spin–orbit coupling is HSE06's, less the 0.02 eV that the coupling takes from the gap in r²SCAN+U on this structure.", "The remaining notes are on the crystal's structure and ground state.", "The magnetic order is undecided, since the lowest states are too close to rank with confidence.", "The gap depends on the order: in r²SCAN+U and on the same k-points, another state, with opposed spins and no net moment, has a gap that is 0.09 eV wider."]}, "run_times": {"this_property": ["HSE06 single point with band energies (36 atoms, 18 k-points, bands at 9 k-points, spin-polarised): 90 s on 16 vCPUs (AMD EPYC)."]}}